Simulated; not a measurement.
{"formula": "PbO", "space_group": "I4/m", "property": "relaxed structure and formation energy", "method": {"name": "r²SCAN+rVV10", "program": "dft", "known_error": "On crystals of molecules or chains in our tests, it missed measured formation enthalpies by 0.07 eV per atom and volumes by 3% on average. Its competing phases and elements may have used any of our builds. Put on one zero, their energies agreed within 0.13 meV per atom in nine of ten, but about one magnetic run in fifty ended in another state."}, "notes": ["A learned potential took the relaxation's first steps, and DFT finished it. No distortion of lower symmetry was looked for, except any that an order of spins or orbitals brings, so the crystal may be unstable against one.", "The values with spin–orbit coupling rest on a further run, with no atom moved. All the others leave it out. In our tests on four compounds of Pb, formation energies lay 0.12 eV per atom below measured enthalpies on average without the coupling, and 0.03 below with it.", "The hull is built from a list of measured and predicted phases of these elements, in the same method. Most of those were relaxed by a learned potential and then loosely by DFT, which in a few left the potential's cell as it was.", "Without spin–orbit coupling, which lowers free atoms of Tl, Pb, Bi and Po, the cohesive energy is too high.", "The formation energy is relative to fcc Pb and O₂ molecules.", "The gap in r²SCAN+rVV10 is typically 20 to 30% too narrow, by our tests."], "structure": {"cell": {"a": 10.194, "c": 3.454}, "sites": [["Pb", "8h", 0.066, 0.2575, 0], ["O", "8h", 0.1295, 0.6437, 0]], "relaxed_in": "r²SCAN+rVV10", "before_relaxation": {"source": "a calculated one from the Alexandria database", "space_group": "I4/m", "cell": {"a": 10.68, "c": 3.548}, "sites": [["Pb", "8h", 0.0638, 0.2674, 0], ["O", "8h", 0.1264, 0.6406, 0]]}}, "values": {"formation_energy_eV_per_atom": -1.147, "energy_above_hull_meV_per_atom": 124, "cohesive_energy_eV_per_atom": 4.12, "band_gap_eV": 1.61, "gap_is_direct": false, "least_direct_gap_eV": 1.87, "density_g_per_cm3": 8.26, "volume_Å3_per_atom": 22.43, "magnetic_order": "none", "formation_energy_with_spin_orbit_eV_per_atom": -1.035, "band_gap_with_spin_orbit_eV": 1.56, "least_direct_gap_with_spin_orbit_eV": 1.87, "dimensions_of_bonding": 1, "is_polar": false, "nearest_neighbours_Å": {"Pb–O": 2.22}, "neighbours": {"Pb": "3 O (2 at 2.22 and 1 at 2.23 Å) [PbO₃ trigonal pyramid]", "O": "3 Pb (2 at 2.22 and 1 at 2.23 Å)"}, "shortest_distances_of_other_pairs_Å": {"Pb–Pb": 3.45}, "lowest_mixture_of_other_formulas": [{"formula": "Pb5O6", "space_group": "P2_1/c", "share_of_atoms": 0.917, "formation_energy_eV_per_atom": -1.172, "structure_is_by_analogy": true}, {"formula": "Pb", "share_of_atoms": 0.083}], "energy_above_that_mixture_meV_per_atom": -73}, "measured": ["Measured on PbO (litharge (α, tetragonal), P4/nmm): band gap 1.9 eV.", "Measured on PbO (P4/nmm): band gap 1.94 eV (an indirect gap, at 300 K, by optical absorption, on a single crystal).", "Measured on PbO (tetragonal alpha-PbO (litharge), P4/nmm): band gap 1.8 eV (single crystal, reflectivity).", "Measured on PbO (phase not stated): cohesive energy 661.5 kJ/mol (298.15 K, atomisation enthalpy at 298 K).", "Measured on PbO (phase not stated): cohesive energy 662 kJ/mol (heats of formation).", "Measured on PbO (litharge, tetragonal, P4/nmm): density 9.334 g/cm³ (X-ray).", "Measured on PbO (phase not stated): density 9.53 g/cm³.", "Measured on PbO (red, P4/nmm): formation enthalpy -52.4 kcal/mol (298 K).", "Measured on PbO (α, red, tetragonal, P4/nmm): formation enthalpy -218.99 kJ/mol, or -1.1348 eV/atom (298.15 K).", "Measured on PbO (phase not stated): formation enthalpy -217.32 kJ/mol (298.15 K).", "Measured on PbO (P4/nmm): smallest direct gap 2.84 eV (300 K, optical absorption).", "Measured on PbO (P4/nmm): volume 19.67 Å³/atom (182 K, diffraction).", "Measured on PbO (P4/nmm): volume 19.63 Å³/atom (78 K, diffraction).", "Measured on PbO (P4/nmm): volume 19.83 Å³/atom (295 K, diffraction)."], "notes_on_the_results": {"notes": ["Through its 3 O, Pb shares corners with 6 Pb (Pb–O–Pb 102 to 129°).", "The strongest bonds, judged by their lengths, form chains, and the shortest contact between those is Pb–O at 3.23 Å.", "The crystal lies 124 meV per atom above another structure of this formula, a measured one (COD 9012701) in space group P4/nmm. That structure has a formation energy of −1.271 eV per atom and 19.9 Å³ per atom, and is listed with 4 atoms in its primitive cell. On its own mesh of k-points, that structure's gap is 1.6 eV in r²SCAN+rVV10.", "No moments survive from a start with parallel spins.", "The band gap is indirect, from a point near k = (0, 0, 0.15) to the zone-boundary point k = (0.5, 0.5, 0). The least direct gap lies at Γ. Here k is in the reciprocal axes of the conventional cell."]}, "run_times": {"relaxation_and_ground_state": ["The learned potential PET-MAD, first guess at the structure, which DFT may not use (8 atoms): 15 s on 4 vCPUs (AMD EPYC).", "r²SCAN+rVV10 single point, 2 runs (8 atoms): 7 s (48 k-points) and 8 s (81 k-points, spin-polarised) on 4 vCPUs (AMD EPYC).", "r²SCAN+rVV10 relaxation (8 atoms, 81 k-points, 7 steps): 11 s on 4 vCPUs (AMD EPYC).", "r²SCAN+rVV10 relaxation (8 atoms, 324 k-points, 2 steps): 6 s on 16 vCPUs (AMD EPYC).", "r²SCAN+rVV10 single point with band energies, 2 runs (8 atoms, 81 k-points): 6 s (bands at 24 k-points) and 12 s (bands at 69 k-points) on 4 vCPUs (AMD EPYC).", "r²SCAN+rVV10+SOC single point with band energies (8 atoms, 48 k-points, bands at 10 k-points): 6 s on 16 vCPUs (AMD EPYC).", "Together these used 7.1 vCPU-minutes."]}}